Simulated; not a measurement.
{"formula": "HgCdS2", "space_group": "Pna2_1", "property": "surface energy and band edges", "of": {"face": "(1 1 0)", "terminations": ["HgS, with HgS at 0.45 Å beneath it as cut", "HgS, with CdS at 0.45 Å beneath it as cut"]}, "method": {"name": "r²SCAN+rVV10 on a slab, with HSE06 for the band edges that are marked so", "program": "dft", "known_error": "In our tests on ten faces, ionisation energies were on average 0.4 eV off in HSE06 and 0.8 in r²SCAN, and up to 1.1 and 1.7 too low (MgO), and seven faces' affinities 0.3 and 0.4 eV off on average, and up to 0.9 and 1.2; the surface energy is untested."}, "notes": ["The cut breaks 5.4 Hg–S (2.55 to 2.56 Å) and 2.7 Cd–S (2.53 Å) bonds per nm², for the two new faces together.", "The slab's two sides differ, so its energy and stress are their means, and any pair of numbers is in the order of the terminations.", "The slab is bare and stoichiometric. A learned potential (PET-OMat) chose its cut and starting positions, from which r²SCAN+rVV10 relaxed it, with its middle held. A reconstruction may have been missed.", "The values leave out spin–orbit coupling.", "The remaining notes are on the crystal's structure and ground state.", "Without spin–orbit coupling, a narrow gap in r²SCAN+rVV10 of a compound of Sb, Te, Hg or Tl can be too wide as well as too narrow."], "caution": "Some of these results are doubtful; see the notes after them.", "values": {"mean_surface_energy_J_per_m2": 0.4, "ionisation_energy_eV": [5.6, 5.92], "electron_affinity_eV": [4.91, 5.22], "ionisation_energy_hse06_eV": [5.94, 6.26], "electron_affinity_hse06_eV": [4.62, 4.94], "mean_tensile_surface_stress_averaged_over_directions_N_per_m": 0.0, "outer_atoms_move_out_from_slab_middle_A": [{"S": 0.01, "Hg": -0.44}, {"S": 0.11, "Hg": -0.42}]}, "structure": {"cell": {"a": 7.2, "b": 8.304, "c": 6.777}, "sites": [["Hg", "4a", 0.0834, 0.1245, 0], ["Cd", "4a", 0.0838, 0.6245, 0.0002], ["S", "4a", 0.0821, 0.6237, 0.6261], ["S", "4a", 0.0844, 0.1269, 0.6224]], "relaxed_in": "r²SCAN+rVV10", "starting_structure": "a calculated one from the Alexandria database", "slab": {"atoms": 48, "thickness_A": 16.3, "surface_cell": {"a": 6.78, "b": 10.99, "gamma": 90.0}}}, "ground_state": {"method": "r²SCAN+rVV10", "program": "dft", "energy_above_hull_meV_per_atom": 25, "magnetic_order": "none"}, "notes_on_the_results": {"notes": ["Relaxing moves Hg atoms by up to 1.2 Å, so the values are of a face that has rearranged, and may no longer end as it was cut.", "Another cut of this face gives 0.47 J/m², as the mean of its two sides."]}, "run_times": {"this_property": ["The learned potential PET-OMat, first guess at the structure, which DFT may not use (16 atoms): 8 s on 4 vCPUs (AMD EPYC).", "The learned potential PET-OMat, screening and relaxations of candidate slabs, 3 runs (at most 128 atoms): from 35 s (1 face) to 4.2 min (13 faces) on 16 vCPUs (Intel Xeon), summing to 5.7 min.", "r²SCAN+rVV10 relaxation in a fixed cell, 10 runs (cell with vacuum): from 35 s (32 atoms, 12 k-points, 6 steps) to 96 s (48 atoms, 12 k-points, 7 steps) on 16 vCPUs (AMD EPYC), summing to 10 min.", "r²SCAN+rVV10 single point, 20 runs: from 10 s (16 atoms, 100 k-points) to 57 s (48 atoms, 15 k-points, cell with vacuum) on 16 vCPUs, summing to 10 min.", "r²SCAN+rVV10 single point with band energies, 5 runs (48 atoms, cell with vacuum): from 79 s (20 k-points, bands at 16 k-points) to 2.5 min (15 k-points, bands at 17 k-points) on 16 vCPUs (AMD EPYC), summing to 8.2 min.", "r²SCAN+rVV10 single point with band energies (16 atoms, 54 k-points, bands at 1 k-point): 23 s on 4 vCPUs (AMD EPYC).", "HSE06 single point (16 atoms, 54 k-points): 25 s on 32 vCPUs (AMD EPYC).", "HSE06 single point, 5 runs (32 atoms, cell with vacuum): from 76 s to 2.2 min (both of those: 6 k-points) on 16 vCPUs, summing to 9.5 min.", "Together these used 12 vCPU-hours.", "These runs were for 5 cuts of its faces together."]}}